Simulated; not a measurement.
{"formula": "Pd3Ag2Au", "space_group": "P2_1/m", "property": "plasma frequency and Fermi velocity", "method": {"name": "r²SCAN", "program": "The DFT code and BoltzTraP2 26.3.1", "known_error": "In our tests on 28 metals, its plasma frequencies missed the measured ones by 13% in the median and were mostly too high, most of all in the magnets Fe and FeSn, at 1.7 and 2.6 times the measured."}, "notes": ["BoltzTraP2 interpolated the bands from 6096 irreducible k-points. The sums over the Fermi surface are at 300 K, without spin–orbit coupling. The plasma frequency is Drude's, unscreened. All electrons are taken to have one mean free path λ, which isn't calculated. Correlations that make electrons heavier are left out."], "structure": {"cell": {"a": 5.647, "b": 4.015, "c": 8.498, "beta": 90.5}, "sites": [["Pd", "2e", 0.1214, 0.25, 0.0825], ["Pd", "2e", 0.1253, 0.25, 0.7519], ["Pd", "2e", 0.6242, 0.25, 0.4165], ["Ag", "2e", 0.1231, 0.25, 0.4168], ["Ag", "2e", 0.6279, 0.25, 0.0846], ["Au", "2e", 0.6261, 0.25, 0.7485]], "relaxed_in": "r²SCAN", "starting_structure": "a calculated one from the Alexandria database"}, "values": {"plasma_frequency_eV": 5.39, "rms_fermi_velocity_1e5_m_per_s": 6.11, "resistivity_times_mean_free_path_1e-16_ohm_m2": 11.9, "lowest_plasma_frequency_eV": 5.11, "highest_plasma_frequency_eV": 5.54, "resistivity_times_mean_free_path_along_best_axis_1e-16_ohm_m2": 10.5, "resistivity_times_mean_free_path_along_worst_axis_1e-16_ohm_m2": 12.8}, "ground_state": {"method": "r²SCAN", "program": "dft", "energy_above_hull_meV_per_atom": 8, "magnetic_order": "none"}, "notes_on_the_results": {"notes": ["The plasma frequency is 5.54 eV along b, 5.49 at 24° from the normal to the bc plane and 5.11 at 9° from [10−1], with a root mean square of 5.39. On their own k-mesh, these sums have 0.48 states per eV and atom at the Fermi level.", "The resistivity times λ is 10.5 × 10⁻¹⁶ Ω m² along b, 12.6 at 4° from [10−1] and 12.8 at 19° from [101], with a harmonic mean of 11.9."]}, "run_times": {"this_property": ["r²SCAN single point with band energies, 19 runs (12 atoms, 224 k-points): from 14 s (bands at 116 k-points) to 46 s (bands at 762 k-points) on 16 vCPUs, summing to 9.0 min.", "BoltzTraP2, band interpolation and Boltzmann transport, 4 runs (12 atoms): from 10 s (8 bands, 116 irreducible k-points) to 31 s (9 bands, 2,124 irreducible k-points) on 4 vCPUs (AMD EPYC), summing to 76 s.", "BoltzTraP2, band interpolation and Boltzmann transport (12 atoms, 9 bands, 6,096 irreducible k-points): 97 s on 32 vCPUs (Intel Xeon).", "Together these used 3.4 vCPU-hours."]}}